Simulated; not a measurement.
{"formula": "Pb5S2I6", "space_group": "C2/m", "property": "the gap and the moments in a hybrid functional", "method": {"name": "a hybrid functional, starting from the crystal as relaxed in r²SCAN+rVV10", "program": "dft", "settings": {"hybrid": "r2SCAN0"}, "run_in": "r²SCAN0", "as_run": ["The DFT code calculated the crystal as relaxed in r²SCAN+rVV10, with no atom moved, in r²SCAN0, which has 25% exact exchange at every range, with the rest of exchange and correlation from r²SCAN."], "in_general": "Bands and any moments are made self-consistent in the hybrid from the ground state's magnetic order, with atoms held and without spin–orbit coupling. The less a crystal screens, the more exact exchange it needs. In our tests against 125 nonmagnetic solids' measured gaps, HSE06 was mostly nearer where PBE0 gave under 5 eV, which averaged 0.5 too wide. PBE0 was nearer above. Beyond 6.5 eV both fell short. The DFT code gives the levels and the moments, and our own scripts find the band edges among them.", "caveats": ["Spin–orbit coupling, which is left out, may narrow this gap. In our tests on 186 insulators with lead, pooled over methods from PBE and r²SCAN to hybrids and G₀W₀, it took 0.3 eV off the gap in the median, and up to 1.4."]}, "notes": ["The DFT code calculated the crystal as relaxed in r²SCAN+rVV10, with no atom moved, in r²SCAN0, which has 25% exact exchange at every range, with the rest of exchange and correlation from r²SCAN."], "structure": {"cell": {"a": 14.4, "b": 4.451, "c": 14.642, "beta": 98.04}, "sites": [["Pb", "2a", 0, 0, 0], ["Pb", "4i", 0.127, 0, 0.4637], ["Pb", "4i", 0.216, 0, 0.7606], ["S", "4i", 0.281, 0, 0.5951], ["I", "4i", 0.1193, 0, 0.2036], ["I", "4i", 0.3633, 0, 0.0645], ["I", "4i", 0.4268, 0, 0.3557]], "relaxed_in": "r²SCAN+rVV10", "starting_structure": "a measured one from the Crystallography Open Database"}, "values": {"band_gap_by_r²SCAN0_in_eV": 3.34}, "notes_on_the_results": {"notes": ["Band gap (r²SCAN0): 3.34 eV, direct, at the zone-boundary point k = (1, 0, 0). The conduction bands are as low at the zone-boundary point k = (1, 0, −0.5), to within 0.01 eV. Spin–orbit coupling, which is left out, may narrow this gap. In our tests on 186 insulators with lead, pooled over methods from PBE and r²SCAN to hybrids and G₀W₀, it took 0.3 eV off the gap in the median, and up to 1.4. r²SCAN+rVV10's own gap is 2.09 eV, and direct. Here k is in the reciprocal axes of the conventional cell."]}, "run_times": {"this_calculation": ["r²SCAN0 single point with band energies (13 atoms, 24 k-points, bands at 5 k-points): 37 s on 16 vCPUs (AMD EPYC)."]}}